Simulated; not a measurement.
{"formula": "Zr", "space_group": "P6_3/mmc", "property": "the elastic constants, and the bulk, shear and Young's moduli", "method": {"name": "small strains, starting from the crystal as relaxed in rev-vdW-DF2", "program": "VASP 6.6.1", "run_in": "rev-vdW-DF2", "as_run": ["VASP strained the relaxed crystal, in rev-vdW-DF2."], "in_general": "The cell is strained slightly along each independent direction, its atoms are relaxed, and the elastic constants are read from the stresses, in the ground state's own method and magnetic order. The moduli are Hill's means for a dense polycrystal at 0 K. They say how a perfect crystal gives at first, and nothing of when it yields or breaks. Our DFT code, VASP or ABINIT gives the forces and stresses, and our own scripts fit the constants to them. Outside our DFT code they also relax the atoms, and they correct VASP's stress for its cutoff."}, "notes": ["VASP strained the relaxed crystal, in rev-vdW-DF2."], "values": {"bulk_modulus_in_GPa": 98, "shear_modulus_in_GPa": 33, "Young's_modulus_in_GPa": 88}, "structure": {"cell": {"a": 3.206, "c": 5.14}, "sites": [["Zr", "2c", "1/3", "2/3", 0.25]], "relaxed_in": "rev-vdW-DF2", "starting_structure": "a measured one from the Crystallography Open Database"}, "notes_on_the_results": {"notes": ["Elastic constants in GPa (atoms relaxed under strains of about 2%, x along a and y in the plane of a and b): C₁₁ = 147, C₁₂ = 67.8, C₁₃ = 70.7, C₃₃ = 169, C₄₄ = 23.0.", "A polycrystal, by Hill's mean: bulk modulus 97.7 GPa, shear modulus 32.6 GPa, Young's modulus 88.1 GPa, Poisson's ratio 0.35."]}, "run_times": {"this_calculation": ["The learned potential PET-OMat, finite-difference Hessian to precondition DFT's relaxation, 4 runs (2 atoms): 1 to 13 s each on 4 vCPUs (AMD EPYC), summing to 28 s.", "VASP, rev-vdW-DF2 relaxation in a fixed cell for the elastic constants, 4 runs (2 atoms, 10,000 k-points): from 70 s (1 step) to 19 min (5 steps) on 16 vCPUs, summing to 38 min.", "Together these used 10 vCPU-hours."]}}